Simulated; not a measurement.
{"formula": "V4O5F7", "space_group": "P1", "property": "effective masses", "method": {"name": "r²SCAN+U without spin–orbit coupling or phonons, as the bare bands' conductivity masses, averaged over each edge's carriers at 300 K", "program": "The DFT code and BoltzTraP2 26.3.1"}, "notes": ["A carrier's mass is the harmonic mean over directions.", "The distance to the next band is the least at one k-point, among the states within 0.1 eV of the edge.", "The moments are held in their order, which a real crystal may have lost at 300 K. Another order, even of nearly the same energy, can halve or double a heavy mass.", "Values are capped at 50 mₑ. A heavier mass is only rough, and the interpolation's noise can make it far too light.", "These masses can depend strongly on the U, and with the same U two codes differed by a quarter in one of our tests. Real carriers in such a crystal may hop as small polarons, which are left out.", "The remaining notes are on the crystal's structure and ground state.", "In our tests on five chlorides and bromides, the gap in r²SCAN with a U was up to 1.5 eV too narrow. We have tested no fluoride, whose gap may be several eV too narrow.", "r²SCAN+U can choose the wrong magnetic order, or give one to a crystal that really has none.", "A U can give moments to a compound with one d electron that really has none, as it does the metal SrVO₃, and VO₂, whose ions really pair."], "caution": "Some of these results are doubtful; see the notes after them.", "structure": {"cell": {"a": 5.102, "b": 5.274, "c": 8.933, "alpha": 73.21, "beta": 89.77, "gamma": 61.08}, "sites": [["V", "1a", 0, 0, 0], ["V", "1a", 0.204, 0.5709, 0.7536], ["V", "1a", 0.5057, 0.0669, 0.4999], ["V", "1a", 0.7806, 0.517, 0.2591], ["O", "1a", 0.132, 0.2862, 0.3465], ["O", "1a", 0.1993, 0.8127, 0.8826], ["O", "1a", 0.621, 0.3055, 0.4121], ["O", "1a", 0.8428, 0.7996, 0.0864], ["O", "1a", 0.8479, 0.7929, 0.6689], ["F", "1a", 0.1609, 0.3019, 0.9322], ["F", "1a", 0.2918, 0.2708, 0.6457], ["F", "1a", 0.3179, 0.8217, 0.168], ["F", "1a", 0.3551, 0.7748, 0.5921], ["F", "1a", 0.6671, 0.3003, 0.8419], ["F", "1a", 0.6976, 0.7981, 0.3767], ["F", "1a", 0.7659, 0.3118, 0.1206]], "relaxed_in": "r²SCAN+U (U = 1 eV on V)", "starting_structure": "a calculated one from the Materials Project"}, "values": {"electron_mass_mₑ": 2.0, "electron_masses_by_direction_mₑ": {"at 3° from a": 0.99, "at 28° from [01−1]": 2.2, "at 17° from [1−1−1]": "over 50"}, "electron_density_of_states_mass_mₑ": 3.7, "effective_density_of_conduction_states_at_300_K_per_cm3": 1.8e+20, "distance_to_the_next_conduction_band_of_its_spin_eV": 0.42, "hole_mass_mₑ": 37, "hole_masses_by_direction_mₑ": {"at 9° from [11−1]": 18, "at 20° from [011]": 39, "at 26° from the normal to the bc plane": "over 50"}, "hole_density_of_states_mass_mₑ": 22, "effective_density_of_valence_states_at_300_K_per_cm3": 2.5e+21, "distance_to_the_next_valence_band_of_its_spin_eV": 0.03}, "ground_state": {"method": "r²SCAN+U", "program": "dft", "energy_above_hull_meV_per_atom": 5, "magnetic_order": "antiferromagnetic"}, "notes_on_the_results": {"notes": ["Electrons: 0.99 mₑ at 3° from a, 2.19 at 28° from [01−1] and 1100 at 17° from [1−1−1], with a harmonic mean of 2.04. Their density-of-states mass, with all bands and valleys, is 3.65 mₑ. At the edge's own wavevector, the next band of its spin lies 0.51 eV higher. Among the states within 0.1 eV of the edge, that vertical distance falls to about 0.42 eV.", "Holes: 18.4 mₑ at 9° from [11−1], 38.8 at 20° from [011] and 2100 at 26° from the normal to the bc plane, with a harmonic mean of 37.3. Their density-of-states mass, with all bands and valleys, is 21.8 mₑ. At the edge's own wavevector, the next band of its spin lies 0.12 eV lower. Among the states within 0.1 eV of the edge, that vertical distance falls to about 0.03 eV.", "HSE06 puts a band edge in another valley, so the masses may differ from these.", "The gap of these bands, 1.13 eV, is well under HSE06's, 2.65, but HSE06 can overstate the gaps of such compounds, so either may be the nearer.", "The magnetic cell is twice as large as the crystal's primitive cell. That folds the bands, so the next band can be the same one, brought from another wavevector."], "on_the_method": {"known_error": "We have no test on magnets or on bands as narrow as its holes', whose masses depend strongly on the functional and the U, and whose real carriers often hop as small polarons."}}, "run_times": {"this_property": ["r²SCAN+U single point with band energies, 5 runs (32 atoms, 128 k-points, spin-polarised): from 78 s (bands at 68 k-points) to 4.3 min (bands at 320 k-points) on 16 vCPUs (AMD EPYC), summing to 16 min.", "BoltzTraP2, band interpolation and Boltzmann transport (32 atoms, 8 bands, 585 irreducible k-points): 8 s on 4 vCPUs (AMD EPYC).", "Together these used 4.1 vCPU-hours."]}}